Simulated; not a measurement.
{"formula": "Sn3B3O7F", "space_group": "Pna2_1", "property": "band gap", "method": {"name": "HSE06, without phonons or spin–orbit coupling, but for the values that name the coupling", "program": "dft", "known_error": "In our tests on crystals other than halides to which it gave 4 to 6 eV, HSE06 missed 14 measured band gaps by 0.4 eV on average, nearly always too narrow, and 28 edges of absorption by as much, either way."}, "notes": ["HSE06's band edges were sought on its k-mesh, at points where the ground state's bands lie at or near their edges, and where its own levels pointed to a narrower gap. So a place that symmetry doesn't fix is usually taken from those bands, and is only rough.", "The change that spin–orbit coupling makes to the gap is from HSE06 made self-consistent with it.", "Coordinates of k are in the reciprocal axes of the conventional cell."], "values": {"band_gap_eV": 4.05, "gap_type": "indirect, but nearly direct", "valence_top_at": "near k = (0, 0.09, 0)", "conduction_bottom_at": "Γ", "least_direct_gap_eV": 4.07, "least_direct_gap_at": "Γ", "band_gap_with_spin_orbit_eV": 4.02, "least_direct_gap_with_spin_orbit_eV": 4.04}, "structure": {"cell": {"a": 9.305, "b": 7.734, "c": 12.263}, "sites": [["Sn", "4a", 0.0161, 0.1741, 0.0193], ["Sn", "4a", -0.0155, 0.3715, 0.5], ["Sn", "4a", 0.2212, 0.3985, 0.2487], ["B", "4a", 0.17, 0.4239, 0.8203], ["B", "4a", 0.2215, 0.7667, 0.1723], ["B", "4a", 0.2065, 0.5718, 0.6402], ["O", "4a", 0.0755, 0.5901, 0.5752], ["O", "4a", 0.1206, 0.4208, 0.924], ["O", "4a", 0.1646, 0.6133, 0.1369], ["O", "4a", 0.1691, 0.5701, 0.7581], ["O", "4a", 0.1961, 0.2182, 0.1215], ["O", "4a", 0.2236, 0.9084, 0.1074], ["O", "4a", 0.221, 0.2695, 0.7763], ["F", "4a", 0.0743, 0.9268, 0.684]], "relaxed_in": "r²SCAN", "starting_structure": "a calculated one from the Open Quantum Materials Database"}, "ground_state": {"method": "r²SCAN", "program": "dft", "energy_above_hull_meV_per_atom": 0, "band_gap_eV": 3.45, "band_gap_with_spin_orbit_eV": 3.43, "magnetic_order": "none"}, "notes_on_the_results": {"notes": ["At their nearest, the two edges' k-points lie 0.08 Å⁻¹ apart."]}, "run_times": {"this_property": ["HSE06 single point with band energies, 2 runs (56 atoms, 8 k-points): 55 s (bands at 1 k-point) and 75 s (bands at 5 k-points) on 32 vCPUs (AMD EPYC).", "HSE06+SOC single point with band energies (56 atoms, 8 k-points, bands at 1 k-point): 5.5 min on 32 vCPUs (AMD EPYC).", "Together these used 4.1 vCPU-hours."]}}